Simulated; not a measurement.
{"formula": "AgMn(PO4)2", "space_group": "C2/m", "property": "electric field gradients and quadrupole couplings", "method": {"name": "r²SCAN+U (U = 1.7 eV on Mn)", "program": "dft", "known_error": "In our tests on 74 crystals, none a known magnet or with a U, 83 quadrupole couplings lay typically 10% from the measured ones, but small ones can be far off, and in four salts with nearly degenerate d orbitals Fe's Mössbauer splittings were mostly 1.6 to 3 times too large."}, "notes": ["The gradients are for atoms at rest. Vzz is the tensor's principal value of largest size. A coupling is the size of eQVzz/h, for the isotope's tabulated quadrupole moment Q (Stone, IAEA, INDC(NDS)-0833, 2021). A site's number counts its element's sites in the structure's order.", "The gradients are those of the magnetic state, whose order, uneven filling of the orbitals or slight distortion can give a site a gradient or an asymmetry that the structure's symmetry forbids. Where it makes a site's atoms differ, the largest is given. An NQR line leaves out the hyperfine field of that order, which would split it.", "The remaining notes are on the crystal's structure and ground state.", "r²SCAN+U can choose the wrong magnetic order, or give one to a crystal that really has none."], "caution": "Some of these results are doubtful; see the notes after them.", "structure": {"cell": {"a": 7.857, "b": 5.169, "c": 6.829, "beta": 93.26}, "sites": [["Ag", "2a", 0, 0, 0], ["Mn", "2c", 0, 0, 0.5], ["P", "4i", 0.3451, 0, 0.2826], ["O", "4i", 0.2299, 0, 0.4546], ["O", "4i", 0.2585, 0, 0.0793], ["O", "8j", 0.0374, 0.2556, 0.7007]], "relaxed_in": "r²SCAN+U (U = 1.7 eV on Mn)", "starting_structure": "a calculated one, made by putting other elements into a structure from the Materials Project or the Crystallography Open Database and relaxing it with the learned potential PET-OMat"}, "values": {"sites": {"Ag": {"Vzz_1e21_V_per_m2": 8.66, "asymmetry": 0.7}, "Mn": {"Vzz_1e21_V_per_m2": -2.75, "asymmetry": 0.5, "Vzz_axis": "towards a neighbouring O", "isotope": "55Mn", "quadrupole_coupling_size_MHz": 22.0, "highest_NQR_line_MHz": 6.31}, "P": {"Vzz_1e21_V_per_m2": -2.09, "asymmetry": 0.05}, "O1": {"Vzz_1e21_V_per_m2": 11.6, "asymmetry": 0.5, "isotope": "17O", "quadrupole_coupling_size_MHz": 7.17, "highest_NQR_line_MHz": 2.06}, "O2": {"Vzz_1e21_V_per_m2": 10.1, "asymmetry": 0.88, "isotope": "17O", "quadrupole_coupling_size_MHz": 6.26, "highest_NQR_line_MHz": 1.69}, "O3": {"Vzz_1e21_V_per_m2": 10.3, "asymmetry": 0.94, "isotope": "17O", "quadrupole_coupling_size_MHz": 6.36, "highest_NQR_line_MHz": 1.7}}}, "ground_state": {"method": "r²SCAN+U", "program": "dft", "energy_above_hull_meV_per_atom": 16, "magnetic_order": "antiferromagnetic"}, "notes_on_the_results": {"notes": ["By Löwdin's projections, Mn's d orbitals hold 4.88 electrons, and dxy + dx²−y² − (dxz + dyz)/2 − dz² is +0.01, with z along the axis of Vzz. These counts move charge from anions to cations, so they compare only between sites with like neighbours, and to about 0.03 electron. A positive imbalance makes Vzz more positive, but uneven p orbitals, which aren't counted, often outweigh it.", "Where the asymmetry is near 1, Vzz's sign and axis say little.", "The remaining notes are on the crystal's structure and ground state.", "The electrons with a U may settle in several states, and this is the lowest that a search found in this cell.", "The crystal has moments on Ag, which has no U, and in our tests on such compounds the gap in r²SCAN+U was typically a third of HSE06's."]}, "run_times": {"this_property": ["r²SCAN+U single point with electric field gradients (24 atoms, 144 k-points, spin-polarised): 23 s on 16 vCPUs (AMD EPYC).", "r²SCAN+U single point (24 atoms, 144 k-points, spin-polarised): 32 s on 16 vCPUs (AMD EPYC).", "Together these used 15 vCPU-minutes."]}}